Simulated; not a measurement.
{"material": "amorphous Fe₆₂Si₂₀Zr₁₀B₈", "nominal_atomic_percent": {"B": 8.0, "Fe": 62.0, "Si": 20.0, "Zr": 10.0}, "how_its_cells_were_made": "The learned potential PET-OMat-S 1.0 cooled 4 melts of about 100 atoms (starting temperature 2900 to 3300 K) at 80 to 91 K/ps, with its pressure corrected to DFT's, to 45% of their starting temperature, and then to 300 K in a few ps. VASP, in r²SCAN at one k-point, with collinear spin from a ferromagnetic start, then relaxed each glass's atoms and volume at 0 K. So fast a quench leaves more disorder than a real glass has, and the composition may really crystallise or unmix.", "cell": "Number 1 of 3. One cell's values scatter about the glass's.", "atoms_in_the_cell": {"B": 8, "Fe": 62, "Si": 20, "Zr": 10}, "structure": {"method": "A learned potential's quench, relaxed in r²SCAN by VASP.", "cubic_cell_side_angstrom": 10.771, "positions_angstrom": {"B": [[6.95, 4.58, 8.72], [4.37, 7.43, 7.14], [3.4, 9.43, 1.48], [8.92, 4.28, 5.92], [9.67, 7.46, 9.42], [9.69, 6.59, 4.02], [4.62, 10.39, 4.65], [6.88, 5.37, 1.15]], "Fe": [[10.59, 9.05, 10.54], [7.78, 1.14, 3.13], [0.26, 3.67, 1.33], [6.92, 3.86, 6.69], [0.49, 1.12, 7.23], [1.37, 1.56, 4.74], [0.66, 3.28, 8.31], [6.06, 7.57, 6.11], [9.69, 4.53, 3.84], [8.88, 4.12, 7.98], [2.58, 3.57, 1.03], [4.79, 8.71, 0.07], [0.59, 6.05, 2.67], [5.18, 3.55, 9.0], [2.84, 10.71, 5.91], [1.24, 1.45, 2.27], [2.46, 2.41, 6.84], [8.3, 6.57, 2.53], [6.46, 9.57, 4.76], [4.55, 1.49, 7.84], [5.35, 5.65, 7.7], [5.05, 4.0, 1.14], [10.23, 8.34, 2.68], [8.17, 6.21, 10.38], [3.6, 4.97, 10.08], [7.55, 5.52, 4.72], [7.35, 3.83, 10.56], [8.05, 8.85, 9.38], [9.1, 2.19, 6.61], [7.31, 3.7, 2.5], [4.98, 5.62, 5.25], [5.68, 5.63, 2.78], [9.32, 10.69, 7.92], [9.78, 10.73, 1.93], [5.02, 9.24, 2.69], [1.25, 3.74, 3.43], [1.43, 10.03, 1.56], [6.48, 7.52, 1.25], [0.27, 3.68, 5.94], [9.83, 8.36, 7.41], [2.93, 3.89, 5.08], [2.9, 8.71, 7.79], [2.53, 9.33, 10.25], [8.85, 2.07, 0.84], [7.87, 9.21, 2.92], [5.53, 3.42, 4.12], [4.91, 9.8, 6.82], [2.61, 0.41, 8.37], [1.34, 7.34, 9.44], [8.42, 7.88, 5.06], [0.83, 9.67, 6.3], [9.49, 2.03, 9.07], [5.43, 0.93, 3.1], [9.82, 4.07, 10.11], [5.83, 8.24, 8.63], [10.03, 5.99, 6.03], [5.83, 5.95, 10.09], [4.05, 1.66, 5.07], [10.57, 5.81, 8.44], [0.27, 7.86, 4.84], [3.13, 10.7, 3.22], [10.39, 6.38, 0.35]], "Si": [[3.49, 4.83, 3.07], [1.06, 9.9, 3.9], [4.73, 10.29, 9.14], [4.67, 3.49, 6.55], [6.31, 7.5, 3.79], [9.06, 0.04, 10.32], [7.47, 9.36, 6.99], [1.28, 4.88, 10.2], [1.25, 7.81, 1.14], [7.95, 3.03, 4.61], [6.39, 2.07, 1.04], [8.72, 8.28, 0.84], [9.98, 2.23, 3.14], [3.33, 2.36, 2.97], [1.39, 5.69, 4.92], [3.85, 7.12, 9.26], [0.78, 9.76, 8.6], [9.02, 4.7, 1.4], [2.88, 2.79, 9.28], [1.12, 7.38, 6.94]], "Zr": [[6.74, 10.27, 0.81], [3.33, 8.1, 4.9], [7.9, 6.6, 7.65], [6.48, 1.15, 5.82], [3.86, 1.01, 0.48], [9.37, 10.52, 5.06], [0.79, 1.25, 10.38], [2.61, 5.25, 7.52], [7.01, 1.41, 9.02], [3.64, 6.76, 1.28]]}}, "density": {"method": "The volume that VASP's r²SCAN gave after the learned potential's quench.", "known_error": "Against 31 measured amorphous metals it was 3% high on average, and its root-mean-square error in a change was 9%.", "g_per_cm3": 6.67}}